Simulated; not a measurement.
{"formula": "PbTeO3", "space_group": "P4_1", "property": "doping limits", "method": {"name": "r²SCAN supercells of the charged native defects, at one k-point, corrected for their size, and set against HSE06's band edges", "program": "VASP 6.6.1, with our DFT code for the band edges and the permittivity, and pydefect 0.10.1 for the correction", "known_error": "Where two crystals' limits differed by 0.75 eV or more, the one with the lower value had reached the higher measured carrier density in 26 of 26 p-type pairs, mostly against three oxides, and 36 of 47 n-type ones, and in wide gaps the limits can be too hopeful by 0.7 eV or more."}, "notes": ["The limits are from vacancies of Pb, Te and O; the vacancy of a whole TeO₃ ion; interstitial Pb, Te and O; the antisites O on Pb, O on Te, Pb on O, Te on O, Te on Pb and Pb on Te. Net charges are in brackets, with any spin. With its electrons paired, each is taken at its usual charges, or, if it has none, at growing charges of both signs, up to one that is too great for it, and beyond 4 only as far as its ions' full charges lead. Unpaired electrons are tried where one of those states has a level for them. A listed state needn't be the defect's stable one anywhere in the gap, and at a high charge may include carriers that the host traps beside it. No molecular ion was calculated as an interstitial. The supercell has 80 atoms, and its images lie 10.7 Å apart. There, at one mean-value k-point, away from Γ, VASP relaxed 128 defect structures with PBEsol, and then, with r²SCAN, each defect's best at each charge that it held. A relaxation stops, often at its first step in the second functional, once it is predicted to gain under 4 meV more in the first or 8 meV in the second, and that gain is counted. One that runs out of steps may have up to 50 meV left. The size correction (after Kumagai and Oba) uses a static permittivity of 22 to 28 by axis.", "A limit is the Fermi level at which the first of these native defects costs nothing, and says nothing of whether a dopant dissolves or is shallow.", "The remaining notes are on the crystal's structure and ground state.", "The gap in r²SCAN is typically 20 to 30% too narrow, by our tests.", "With spin–orbit coupling a gap in r²SCAN is usually too narrow, so it needn't be nearer the real one than the gap without."], "caution": "Some of these results are doubtful; see the notes after them.", "structure": {"cell": {"a": 5.363, "c": 11.998}, "sites": [["Pb", "4a", 0.2442, 0.2441, 0], ["Te", "4a", 0.2497, 0.2562, 0.4913], ["O", "4a", 0.018, 0.6143, 0.3387], ["O", "4a", 0.0634, 0.8801, 0.9521], ["O", "4a", 0.1215, 0.4773, 0.5976]], "relaxed_in": "r²SCAN", "starting_structure": "a calculated one from the Materials Project"}, "values": {"host_band_gap_eV": 3.82, "p_type_limit_above_valence_band_eV": 1.44, "n_type_limit_below_conduction_band_eV": 0.85, "growth_for_these_limits": "the best for each doping"}, "ground_state": {"method": "r²SCAN", "program": "our DFT code", "energy_above_hull_meV_per_atom": 0, "magnetic_order": "none"}, "notes_on_the_results": {"notes": ["Aligned by the mean electrostatic potential, HSE06's valence-band top lies 0.46 eV below r²SCAN's, and its conduction-band bottom 0.20 eV above r²SCAN's, whose gap is 3.16 eV with the supercell's settings. These values leave out spin–orbit coupling, which narrows the ground state's gap by 0.19 eV. The chemical potentials are bounded by the crystal's competing phases, calculated in our DFT code with r²SCAN at 0 K, and by O₂ at 1000 K and 1 bar, with free energies from CODATA and the NIST-JANAF tables. Any lower form of its own formula is ignored.", "p-type limit: 1.44 eV, counted from the valence-band top into the gap. With the Fermi level there, the O vacancy (2+) costs nothing. This is in the growth that favours p-type doping most, with chemical potentials, counted from the elements at 0 K, of −1.45 eV for Pb, −0.88 eV for Te and −1.25 eV for O, in equilibrium with solid Pb₂Te₃O₈ from the Materials Project and solid Pb₂TeO₅ from the Materials Project.", "In that growth, with the Fermi level at the valence-band top, the formation energies, in the order in which the donors would pin it, are −2.88 eV for the O vacancy (2+), −2.46 eV for Te on Pb (2+), −2.35 eV for the TeO₃ vacancy (2+), −6.51 eV for Te on O (6+), −4.25 eV for interstitial Te (4+), −4.23 eV for Pb on O (4+), −4.95 eV for interstitial Te (5+, spin 1/2), −4.70 eV for Te on O (5+, spin 1/2), −3.49 eV for Te on Pb (4+), −3.25 eV for interstitial Pb (4+), −3.17 eV for Te on O (4+), −1.94 eV for interstitial Pb (3+, spin 1/2), −1.08 eV for interstitial Pb (2+), −1.56 eV for Pb on O (3+, spin 1/2), −1.05 eV for Te on O (3+, spin 1/2), 0.05 eV for Te on O (2+), 0.10 eV for Pb on O (2+), 0.06 eV for Te on Pb (+, spin 1/2), 0.47 eV for the TeO₃ vacancy (+, spin 1/2), 3.93 eV for O on Te (5+, spin 1/2), 3.79 eV for O on Te (4+), 2.92 eV for O on Te (3+, spin 1/2), 1.84 eV for interstitial Pb (+, spin 1/2), 4.20 eV for O on Te (2+, spin 1), 2.19 eV for Te on O (+, spin 1/2), 4.50 eV for O on Pb (2+), 2.97 eV for Pb on O (+, spin 1/2), 4.33 eV for O on Pb (+, spin 1/2) and 4.99 eV for O on Te (+, spin 1/2). Where a defect costs more at a greater charge, by these energies it never takes that charge with the Fermi level in the gap. For interstitial Te (6+) and O on Pb (4+) there is only a rough estimate from PBEsol, by which each would pin the Fermi level later. Around the O vacancy (2+), its nearest Te (at first 1.87 Å away) moves about 0.6 Å outwards.", "n-type limit: 0.85 eV, counted from the conduction-band bottom into the gap. With the Fermi level there, the Pb vacancy (2−) and Pb on Te (2−) cost nothing. This is in the growth that favours n-type doping most, with chemical potentials, counted from the elements at 0 K, of −0.97 eV for Pb, 0.00 eV for Te and −1.71 eV for O, in equilibrium with elemental Te.", "In that growth, with the Fermi level at the conduction-band bottom, the formation energies, in the order in which the acceptors would pin it, are −1.69 eV for the Pb vacancy (2−), −1.69 eV for Pb on Te (2−), −1.60 eV for interstitial O (2−), −2.66 eV for O on Pb (4−), −2.54 eV for the Te vacancy (4−), −1.04 eV for O on Pb (3−, spin 1/2), −0.29 eV for the Te vacancy (3−, spin 1/2), 0.05 eV for O on Pb (2−), 0.14 eV for interstitial O (−, spin 1/2), 0.72 eV for Te on O (2−), 1.90 eV for Pb on O (4−), 1.80 eV for Pb on O (3−, spin 1/2), 0.81 eV for Pb on Te (−, spin 1/2), 3.09 eV for Pb on O (2−), 3.27 eV for O on Te (2−), 1.82 eV for the Pb vacancy (−, spin 1/2), 2.11 eV for Te on O (−, spin 1/2), 3.86 eV for Pb on O (−, spin 1/2) and 5.14 eV for O on Te (−, spin 1/2). Where a defect costs more at a greater charge, by these energies it never takes that charge with the Fermi level in the gap. For O on Te (4−), O on Te (6−), a lower form of Pb on O (2−), a lower form of Pb on O (4−), a lower form of Te on O (2−), Te on O (4−) and Te on O (3−) there is only a rough estimate from PBEsol, by which each would pin the Fermi level later. Around the Pb vacancy (2−), its 6 nearest O (at first 2.25 to 2.73 Å away) move by up to 0.3 Å outwards.", "HSE06 often falls short in a gap this wide. DD-RSH-CAM, a hybrid whose exact exchange follows the crystal's screening in r²SCAN, puts the band edges 4.6 eV apart, by our DFT code and without spin–orbit coupling. In oxides that is often 0.5 eV or more too wide. With its edges in place of HSE06's, the same defects would give a p-type limit of 1.93 eV and an n-type limit of 1.12 eV. In our tests on four oxides and nitrides, published n-type limits lay within about 0.2 eV of DD-RSH-CAM's, and three p-type ones between the two hybrids'.", "Te on Pb (3+) is left out, since it doesn't hold that charge here, and takes electrons from the valence band or from distant atoms. Whether a defect holds a charge was tested only in PBEsol or r²SCAN, so a state that is left out might be held with the Fermi level between r²SCAN's band edge and HSE06's. A hole or an electron in a wide orbital that is made of a band's own states is taken to move with that band's edge from r²SCAN to HSE06. The formation energies above include that change, which is 0.46 eV for O on Te (5+, spin 1/2) and 0.46 eV for the Pb vacancy (−, spin 1/2)."]}, "run_times": {"this_property": ["Our DFT code, r²SCAN single point (20 atoms, 36 k-points): 16 s on 4 vCPUs (Intel Xeon 6975P-C).", "Our DFT code, HSE06 single point with band energies (20 atoms, 16 k-points, bands at 3 k-points): 86 s on 16 vCPUs (Intel Xeon).", "Our DFT code, r²SCAN single point with band energies (20 atoms, 64 k-points, bands at 4 k-points): 12 s on 4 vCPUs (AMD EPYC 9R45).", "Our DFT code, r²SCAN DFPT Γ-point phonons, permittivity and Born charges with their ground state (20 atoms, 36 k-points, further k-points of its own for the field's response): 4.5 min on 4 vCPUs (Intel Xeon Platinum 8375C).", "pydefect, finite-size charge corrections, 178 runs: 2 to 6 s each on 4 vCPUs (AMD EPYC), summing to 7.3 min.", "Our DFT code, r²SCAN DFPT permittivity and Born charges with their ground state (20 atoms, 36 k-points, further k-points of its own for the field's response): 1.7 min on 4 vCPUs (Intel Xeon Platinum 8259CL).", "Our DFT code, RPA@r²SCAN dielectric matrix at one q-point with its ground state (20 atoms, 2 k-points, 1,440 empty bands, 150 eV screening cutoff): 54 s on 16 vCPUs (Intel Xeon).", "Our DFT code, DD-RSH-CAM single point (20 atoms, 16 k-points): 61 s on 16 vCPUs (AMD EPYC).", "Our DFT code, DD-RSH-CAM's screened stand-in single point with band energies (20 atoms, 16 k-points, bands at 3 k-points): 1.7 min on 16 vCPUs (Intel Xeon).", "Its runs, timed or not, include those on the perfect crystal, and any on an element, but not those behind its hull of competing phases."]}}